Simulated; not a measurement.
{"formula": "C24H34CoN2O10", "space_group": "P-1", "property": "Bader charges", "method": {"name": "r²SCAN+rVV10, with Bader's analysis of the density", "program": "our DFT code", "known_error": "In our tests on over 100 crystals, our DFT code's and VASP's mean charges of an element differed by 0.01 e in the median, and by about 0.3 e at most, in perchlorates, where our DFT code's match a calculation with all the electrons."}, "notes": ["Sites are numbered by element in the order of the structure's list, and are given only where an element's atoms differ by 0.05 e or more.", "A Bader charge is not an oxidation state: in a salt it's usually smaller, and in an alloy it also counts how the atoms share the space.", "Our own script averages the atoms' charges, and gives any maximum of the density on a bond between two like atoms of a non-metal or metalloid to those atoms.", "The remaining notes are on the crystal's structure and ground state.", "Without a U, the gap in r²SCAN+rVV10 of a compound with moments on an open d shell can be several times too narrow.", "r²SCAN+rVV10 can choose the wrong magnetic order, or give one to a crystal that really has none."], "caution": "The crystal's structure or ground state is in some doubt; see the notes after the results.", "values": {"mean_charges_e": {"N": -1.34, "H": 0.15, "Co": 1.4, "C": 0.37, "O": -1.26}, "charges_of_unlike_sites_e": {"H1": 0.64, "H2": 0.08, "H3": 0.08, "H4": 0.08, "H5": 0.07, "H6": 0.11, "H7": 0.01, "H8": 0.64, "H9": 0.0, "H10": 0.01, "H11": 0.04, "H12": 0.65, "H13": 0.05, "H14": 0.03, "H15": 0.02, "H16": 0.04, "H17": 0.01, "C1": -0.03, "C2": 0.53, "C3": -0.01, "C4": 0.53, "C5": 0.03, "C6": -0.03, "C7": 1.67, "C8": 1.66, "C9": 0.04, "C10": 0.04, "C11": 0.01, "C12": -0.01}, "mean_basin_volumes_Å3": {"N": 12.6, "H": 5.6, "Co": 9.3, "C": 8.8, "O": 16.1}}, "structure": {"cell": {"a": 8.416, "b": 8.574, "c": 9.541, "alpha": 83.43, "beta": 63.4, "gamma": 75.63}, "sites": [["N", "2i", 0.0075, 0.1475, 0.1587], ["H", "2i", -0.0009, 0.2205, 0.8105], ["H", "2i", 0.0502, 0.4628, 0.7719], ["H", "2i", 0.089, 0.6423, 0.9343], ["H", "2i", 0.1025, 0.9528, 0.2697], ["H", "2i", 0.1869, 0.5125, 0.3696], ["H", "2i", 0.1559, 0.1124, 0.4367], ["H", "2i", 0.1471, 0.3633, 0.5177], ["H", "2i", 0.1882, 0.0914, 0.7206], ["H", "2i", 0.2954, 0.3676, 0.8962], ["H", "2i", 0.3262, 0.8277, 0.3105], ["H", "2i", 0.3521, 0.3263, 0.6148], ["H", "2i", 0.3951, 0.8247, 0.7671], ["H", "2i", 0.4126, 0.3662, 0.0894], ["H", "2i", 0.4297, 0.1674, 0.0479], ["H", "2i", 0.469, 0.1049, 0.7681], ["H", "2i", 0.4431, 0.6113, 0.4578], ["H", "2i", 0.4935, 0.4455, 0.8099], ["Co", "1a", 0, 0, 0], ["C", "2i", 0.0151, 0.592, 0.7576], ["C", "2i", 0.0361, 0.6915, 0.8496], ["C", "2i", 0.0559, 0.3405, 0.3485], ["C", "2i", 0.0716, 0.083, 0.2629], ["C", "2i", 0.0878, 0.4422, 0.4469], ["C", "2i", 0.0982, 0.1733, 0.3584], ["C", "2i", 0.3168, 0.7626, 0.0412], ["C", "2i", 0.4205, 0.8267, 0.5544], ["C", "2i", 0.4433, 0.3354, 0.8563], ["C", "2i", 0.4727, 0.7886, 0.2745], ["C", "2i", 0.4972, 0.2826, 0.5842], ["C", "2i", 0.4826, 0.2752, 0.9965], ["O", "2i", 0.1135, 0.1572, 0.8156], ["O", "2i", 0.2102, 0.6948, 0.1549], ["O", "2i", 0.2657, 0.8653, 0.9521], ["O", "2i", 0.3171, 0.9581, 0.5645], ["O", "2i", 0.4687, 0.7629, 0.6661]], "relaxed_in": "r²SCAN+rVV10", "starting_structure": "a measured one from the Crystallography Open Database"}, "ground_state": {"method": "r²SCAN+rVV10", "program": "our DFT code", "energy_above_hull_meV_per_atom": 116, "magnetic_order": "ferromagnetic", "kind_of_order_is_decided_in_this_method": false}, "notes_on_the_results": {"notes": ["The remaining notes are on the crystal's structure and ground state.", "Its volume ends 8% smaller than in the measured structure from which it began. The calculation leaves out thermal and zero-point expansion.", "The magnetic order is undecided, since the lowest states are too close to rank with confidence. The spins lie 8.4 Å or more apart and hardly couple, so they would be paramagnetic at all but the lowest temperatures."]}, "run_times": {"this_property": ["Our DFT code, r²SCAN+rVV10 single point with Bader charges (71 atoms, 80 k-points, spin-polarised): 3.9 min on 16 vCPUs (AMD EPYC)."]}}